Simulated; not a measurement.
{"material": "amorphous SiO₂/largely crystalline HfO₂ with an oxide layer of 75% Sn and 25% La", "family": "dipole layers between amorphous silica and largely crystalline hafnia", "design": {"dopant": "Sn", "codopant": "La", "share": 25}, "added_cations_1e14_per_cm2": {"La": 1.81, "Sn": 5.44}, "method": "Learned potentials made this structure. NEP89 quenched the two films, and PET-MAD relaxed them, and then, with every mass set to 25 u, melted the middle of the stack at 5000 K, held it at 3200 K for 4.5 ps, cooled it to 1400 K in 9 ps and then to 100 K, and relaxed it. r²SCAN at 500 eV (PAW, Γ point, dipole correction) then relaxed it for up to 12 steps, towards 0.12 eV/Å. Atoms tagged 0 stayed where the potentials put them, and those tagged 2 moved as one body. The undoped stacks' and crystalline oxides' values were calculated beforehand in the DFT code, with the same PAW files. A threshold shift is the vacuum step of a blank, which is the same stack with a layer of HfO₂, less this stack's.", "check_against_measurements": "This method missed its check: for six elements, differences between mean shifts were 0.32 V off, where 0.25 was allowed and predicting no change gives 0.44. That supports a large change's direction, and not its size. The other quantities are unchecked. No measured shift was compared for Sn.", "limits": "There is no silicon channel, gate metal or fixed charge, and the layer was put at the interface by hand. The potentials have no explicit long-range electrostatics. PET-MAD's energies favour large dipoles more than r²SCAN's do, so it probably exaggerates differences between layers. The slab's free faces can set its gap. The melt's height is fixed by an assumed volume for each oxide, which the added thickness mostly repeats.", "note": "This is one small glass. Its step scatters from glass to glass by 0.6 to 1.2 V, depending on the layer, so only the mean of many is a prediction. A state's shares are as the DFT code divides it among the atoms, and another division would give other shares.", "zero_of_the_shifts": "The blank only adds HfO₂ to HfO₂, which should shift nothing, yet its vacuum step lies 0.26 ± 0.05 V from that of the stack with no layer, for an unknown cause. So the zero of these shifts is unsure by about that much, and those from the blank were mostly more negative than the measured ones. This layer's mean shift is negative from the blank and positive from the stack with no layer, so the calculation doesn't show which way it moves a threshold.", "threshold_shift_of_all_cells_V": {"mean": -0.218, "standard_error": 0.074, "cells": 124, "mean_from_the_stack_with_no_layer": 0.048}, "r2SCAN": {"vacuum_step_hafnia_less_silica_eV": -1.073, "slab_gap_eV": 2.618, "highest_filled_state_shares": {"O": 0.94, "Si": 0.0, "Hf": 0.05, "Sn": 0.01, "La": 0.0}, "lowest_empty_state_shares": {"O": 0.59, "Si": 0.02, "Hf": 0.07, "Sn": 0.31, "La": 0.01}, "threshold_shift_V": -0.03, "largest_force_left_eV_per_angstrom": 0.113, "dopants": {"La": {"effective_coordination_number": 5.55, "oxygen_bond_angstrom": 2.46, "share_of_its_oxygens_on_Si": 0.25, "share_of_its_oxygens_on_Hf": 0.58}, "Sn": {"effective_coordination_number": 4.87, "oxygen_bond_angstrom": 2.01, "share_of_its_oxygens_on_Si": 0.27, "share_of_its_oxygens_on_Hf": 0.73}}, "Si_O_Si_bridges": 43, "oxygens_on_one_Si": 10, "O_O_bonds": 0}, "structure_from_the_learned_potentials": {"cell_angstrom": [10.5, 10.5, 29.0], "elements": "O Si O Si O O Si Si O Si O Si O O O O Si O O O O Si Si O O O Si O O O O O Si O O O O Si O O O O Si O O Si Si Si O O O Si O O Si O O O O O O Si Si O O O O O Si Si Si Si O O O O O Hf O Hf O Hf O O O O Hf O O O Hf O O O Hf Hf O O O O O Hf O O O Hf O O O O O Hf Hf Hf Hf Hf Hf O O Hf O O O O Hf Hf O Hf O O Hf O Hf O O O O Hf Hf Hf O O O O Sn O O Sn O La O O O O Sn O O O La O O Sn O O O Sn Sn", "tags": "11000111100000111010100001100110101010001001010000001100100111111111110012121112111122121221121111122122122212211212212221221212222211112212121111111111111111111111111", "positions_angstrom": [[0.722, 2.61, 10.997], [5.912, 0.808, 10.01], [5.775, 4.204, 5.406], [0.482, 7.724, 6.05], [7.397, 4.171, 7.416], [2.822, 3.456, 9.722], [2.209, 2.185, 10.529], [2.825, 8.491, 12.349], [0.986, 6.58, 14.685], [7.151, 4.893, 5.97], [1.87, 5.605, 8.285], [2.647, 4.184, 8.296], [4.549, 8.046, 6.308], [10.038, 4.964, 7.281], [6.602, 2.166, 9.401], [7.201, 5.244, 9.908], [6.45, 6.645, 9.671], [0.224, 9.252, 5.505], [7.712, 7.643, 9.471], [6.677, 8.81, 7.42], [4.578, 0.135, 9.315], [1.114, 0.074, 5.958], [10.056, 5.0, 5.65], [2.691, 8.866, 8.211], [0.391, 0.531, 7.326], [2.339, 6.92, 12.436], [2.161, 6.002, 13.754], [0.072, 7.45, 7.625], [1.223, 1.496, 5.177], [9.975, 5.891, 9.714], [5.655, 1.099, 11.57], [8.544, 4.627, 5.146], [3.115, 9.901, 9.487], [0.797, 4.043, 5.17], [2.064, 4.468, 13.21], [3.434, 2.932, 5.461], [6.978, 10.109, 9.849], [5.918, 7.465, 6.939], [4.088, 4.281, 7.56], [10.306, 6.548, 5.168], [4.352, 8.347, 12.977], [8.363, 1.619, 7.511], [0.286, 5.98, 8.306], [9.072, 3.477, 9.714], [2.669, 10.062, 6.011], [8.552, 3.647, 12.888], [9.507, 0.617, 8.134], [7.537, 9.067, 8.766], [5.611, 6.534, 8.231], [2.092, 7.518, 5.998], [8.942, 9.605, 8.238], [4.738, 3.371, 6.364], [9.001, 8.524, 15.428], [9.708, 0.988, 9.705], [7.131, 2.637, 7.901], [1.788, 3.089, 7.423], [8.731, 4.925, 11.901], [5.706, 2.26, 7.134], [6.842, 6.506, 6.002], [5.723, 7.211, 11.023], [2.192, 0.75, 9.761], [9.696, 2.287, 10.62], [5.772, 7.616, 12.632], [5.984, 6.196, 13.421], [6.88, 8.647, 13.248], [3.007, 8.953, 10.792], [3.047, 2.199, 11.921], [8.854, 2.279, 12.027], [2.722, 2.986, 13.3], [8.754, 4.966, 10.274], [1.808, 2.898, 5.786], [3.081, 8.616, 6.646], [5.587, 7.885, 20.052], [2.104, 8.905, 23.85], [2.086, 0.754, 16.537], [5.604, 8.902, 23.846], [9.695, 1.315, 15.363], [0.33, 6.855, 19.676], [3.876, 5.112, 18.123], [3.855, 2.505, 23.412], [5.635, 5.873, 16.292], [4.101, 1.295, 19.711], [5.606, 2.69, 19.484], [4.504, 0.227, 17.905], [3.857, 3.975, 22.022], [7.356, 3.973, 22.031], [5.531, 4.734, 14.64], [2.113, 6.462, 23.795], [5.504, 8.953, 16.048], [0.354, 3.978, 22.034], [7.354, 2.5, 23.417], [2.844, 8.72, 15.776], [0.469, 2.752, 18.564], [9.104, 6.461, 23.802], [5.795, 4.266, 18.123], [1.323, 0.98, 18.414], [2.994, 2.448, 18.545], [4.214, 7.778, 17.998], [2.156, 5.18, 20.125], [2.108, 3.653, 23.842], [7.358, 1.248, 21.831], [7.911, 1.966, 16.21], [3.863, 6.503, 21.836], [0.347, 1.252, 21.836], [9.119, 5.441, 20.213], [5.607, 5.092, 22.319], [0.352, 9.223, 22.037], [7.357, 6.501, 21.84], [7.559, 5.221, 18.234], [3.853, 9.223, 22.03], [9.102, 3.652, 23.85], [9.225, 3.907, 18.768], [2.013, 4.189, 18.253], [3.856, 7.754, 23.423], [3.788, 6.631, 19.715], [0.354, 7.756, 23.43], [9.104, 5.093, 22.326], [5.786, 0.081, 20.07], [5.606, 1.209, 23.782], [7.354, 7.753, 23.426], [3.853, 1.248, 21.831], [8.684, 10.497, 19.882], [7.356, 9.22, 22.032], [5.606, 6.459, 23.796], [9.005, 9.233, 18.307], [0.353, 2.505, 23.42], [8.848, 2.845, 20.328], [5.605, 10.337, 22.313], [0.356, 6.504, 21.845], [9.102, 8.904, 23.854], [2.103, 10.34, 22.319], [5.602, 3.651, 23.843], [5.686, 9.094, 18.483], [9.596, 3.972, 14.059], [9.232, 3.646, 16.564], [9.101, 7.95, 19.974], [2.103, 1.213, 23.787], [9.103, 10.34, 22.32], [7.404, 6.685, 19.764], [2.107, 5.094, 22.32], [7.688, 2.477, 18.107], [9.1, 1.21, 23.793], [7.316, 8.013, 18.093], [5.674, 5.35, 20.033], [7.266, 9.38, 15.099], [4.316, 0.614, 14.295], [10.435, 10.397, 17.616], [5.694, 1.683, 13.388], [0.264, 5.333, 18.266], [9.819, 6.212, 16.136], [4.309, 3.255, 13.821], [2.33, 0.248, 19.986], [1.699, 2.098, 14.166], [6.99, 3.44, 13.491], [7.426, 1.561, 19.863], [10.335, 7.748, 17.789], [1.814, 9.416, 13.173], [1.57, 4.148, 16.27], [0.665, 9.748, 15.11], [6.189, 3.337, 16.136], [2.116, 7.714, 19.739], [4.207, 7.283, 16.07], [7.585, 10.478, 17.014], [7.093, 0.851, 14.564], [3.576, 5.916, 14.696], [3.842, 10.46, 16.037], [0.308, 2.966, 15.325]]}, "structure_after_r2SCAN": {"cell_angstrom": [10.5, 10.5, 29.0], "elements": "O Si O Si O O Si Si O Si O Si O O O O Si O O O O Si Si O O O Si O O O O O Si O O O O Si O O O O Si O O Si Si Si O O O Si O O Si O O O O O O Si Si O O O O O Si Si Si Si O O O O O Hf O Hf O Hf O O O O Hf O O O Hf O O O Hf Hf O O O O O Hf O O O Hf O O O O O Hf Hf Hf Hf Hf Hf O O Hf O O O O Hf Hf O Hf O O Hf O Hf O O O O Hf Hf Hf O O O O Sn O O Sn O La O O O O Sn O O O La O O Sn O O O Sn Sn", "tags": "11000111100000111010100001100110101010001001010000001100100111111111110012121112111122121221121111122122122212211212212221221212222211112212121111111111111111111111111", "positions_angstrom": [[0.78, 2.566, 10.955], [5.925, 0.804, 9.986], [5.775, 4.204, 5.406], [0.482, 7.724, 6.05], [7.397, 4.171, 7.416], [2.85, 3.431, 9.7], [2.248, 2.123, 10.453], [2.958, 8.34, 12.276], [1.072, 6.408, 14.49], [7.151, 4.893, 5.97], [1.87, 5.605, 8.285], [2.647, 4.184, 8.296], [4.549, 8.046, 6.308], [10.038, 4.964, 7.281], [6.613, 2.174, 9.398], [7.266, 5.211, 9.864], [6.49, 6.597, 9.634], [0.224, 9.252, 5.505], [7.72, 7.634, 9.452], [6.677, 8.81, 7.42], [4.596, 0.156, 9.268], [1.114, 0.074, 5.958], [10.056, 5.0, 5.65], [2.691, 8.866, 8.211], [0.391, 0.531, 7.326], [2.499, 6.754, 12.283], [2.26, 5.812, 13.582], [0.072, 7.45, 7.625], [1.223, 1.496, 5.177], [10.005, 5.877, 9.728], [5.693, 1.055, 11.544], [8.544, 4.627, 5.146], [3.158, 9.88, 9.467], [0.797, 4.043, 5.17], [2.143, 4.289, 13.02], [3.434, 2.932, 5.461], [6.983, 10.101, 9.844], [5.918, 7.465, 6.939], [4.088, 4.281, 7.56], [10.306, 6.548, 5.168], [4.461, 8.187, 12.959], [8.363, 1.619, 7.511], [0.286, 5.98, 8.306], [9.139, 3.444, 9.685], [2.669, 10.062, 6.011], [8.62, 3.523, 12.845], [9.507, 0.617, 8.134], [7.537, 9.067, 8.766], [5.611, 6.534, 8.231], [2.092, 7.518, 5.998], [8.942, 9.605, 8.238], [4.738, 3.371, 6.364], [9.037, 8.169, 15.451], [9.739, 0.945, 9.694], [7.131, 2.637, 7.901], [1.788, 3.089, 7.423], [8.764, 4.826, 11.885], [5.706, 2.26, 7.134], [6.842, 6.506, 6.002], [5.73, 7.091, 10.973], [2.19, 0.695, 9.683], [9.759, 2.247, 10.587], [5.853, 7.422, 12.58], [6.054, 5.984, 13.324], [7.029, 8.392, 13.153], [3.147, 8.915, 10.759], [3.129, 2.038, 11.799], [8.921, 2.174, 11.977], [2.792, 2.812, 13.176], [8.801, 4.92, 10.264], [1.808, 2.898, 5.786], [3.081, 8.616, 6.646], [5.694, 7.427, 19.886], [2.212, 8.413, 23.662], [2.145, 0.431, 16.359], [5.712, 8.411, 23.658], [9.767, 0.98, 15.181], [0.442, 6.419, 19.518], [3.99, 4.674, 17.927], [3.963, 2.014, 23.224], [5.741, 5.602, 16.151], [4.178, 0.867, 19.549], [5.692, 2.25, 19.381], [4.6, -0.162, 17.745], [3.965, 3.483, 21.833], [7.464, 3.482, 21.842], [5.61, 4.498, 14.527], [2.221, 5.97, 23.606], [5.58, 8.624, 15.899], [0.462, 3.486, 21.845], [7.461, 2.009, 23.228], [2.918, 8.396, 15.662], [0.566, 2.357, 18.351], [9.211, 5.969, 23.613], [5.912, 3.809, 18.01], [1.404, 0.582, 18.247], [3.084, 2.032, 18.383], [4.266, 7.398, 17.86], [2.271, 4.716, 19.932], [2.216, 3.162, 23.654], [7.466, 0.757, 21.642], [7.977, 1.633, 16.061], [3.97, 6.012, 21.647], [0.454, 0.76, 21.647], [9.217, 4.99, 20.047], [5.715, 4.601, 22.13], [0.46, 8.732, 21.848], [7.465, 6.01, 21.651], [7.655, 4.816, 18.066], [3.961, 8.732, 21.841], [9.21, 3.161, 23.662], [9.322, 3.486, 18.614], [2.12, 3.777, 18.061], [3.963, 7.263, 23.234], [3.892, 6.179, 19.542], [0.462, 7.265, 23.241], [9.212, 4.602, 22.137], [5.859, -0.368, 19.91], [5.713, 0.718, 23.594], [7.462, 7.262, 23.238], [3.961, 0.757, 21.642], [8.721, 10.028, 19.636], [7.464, 8.729, 21.843], [5.714, 5.968, 23.607], [9.107, 8.781, 18.067], [0.46, 2.014, 23.232], [8.978, 2.348, 20.129], [5.713, 9.845, 22.124], [0.464, 6.012, 21.656], [9.21, 8.413, 23.666], [2.21, 9.849, 22.13], [5.71, 3.16, 23.654], [5.768, 8.679, 18.341], [9.708, 3.801, 13.99], [9.304, 3.257, 16.436], [9.205, 7.506, 19.762], [2.21, 0.722, 23.598], [9.21, 9.849, 22.131], [7.508, 6.265, 19.584], [2.215, 4.602, 22.132], [7.686, 2.135, 17.957], [9.208, 0.719, 23.605], [7.388, 7.614, 17.916], [5.778, 4.893, 19.856], [7.35, 9.085, 14.999], [4.404, 0.397, 14.222], [10.52, 10.006, 17.434], [5.762, 1.504, 13.384], [0.359, 4.914, 18.114], [9.974, 5.795, 15.981], [4.36, 3.047, 13.734], [2.411, -0.185, 19.793], [1.78, 1.888, 14.0], [7.08, 3.268, 13.441], [7.513, 1.112, 19.685], [10.503, 7.342, 17.613], [1.923, 9.219, 13.105], [1.615, 3.872, 16.08], [0.708, 9.338, 15.004], [6.242, 2.986, 15.968], [2.228, 7.257, 19.614], [4.294, 6.981, 15.93], [7.667, 10.148, 16.838], [7.188, 0.56, 14.404], [3.64, 5.661, 14.553], [3.901, 10.131, 15.893], [0.379, 2.621, 15.181]]}, "run_times": ["melt and quench of 2 cells with the learned potential PET-MAD, 64 runs (167 atoms): 2,199 to 6,487 s each on 4 vCPUs (AMD EPYC, Intel Xeon).", "r²SCAN relaxation, 127 runs (167 atoms): 126 to 1,233 s each on 16 vCPUs (AMD EPYC, Intel Xeon).", "HSE06 single point, 4 runs (167 atoms): 661 to 1,401 s each on 16 vCPUs (AMD EPYC, Intel Xeon)."]}